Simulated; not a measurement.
{"formula": "Ag2HgSiS4", "space_group": "I-42m", "property": "Seebeck coefficient against doping and temperature", "of": {"carriers": "holes"}, "method": {"name": "Boltzmann equation at a constant relaxation time, on r²SCAN's bands with spin–orbit coupling", "program": "The DFT code and BoltzTraP2 26.3.1", "known_error": "In our tests on 18 doped crystals with gaps under 1 eV in r²SCAN, it missed 76 measured coefficients by 24 μV/K in the median, and nine in ten by under 100."}, "notes": ["BoltzTraP2 interpolated the bands from 156 k-points that symmetry leaves distinct, and misses further points near the edges by about 1 meV.", "Each mass is that of one parabolic band with as many holes and the same conductivity or Seebeck coefficient. Those are of the holes alone, and count the undoped crystal's own among them.", "While one sign of carrier conducts, the coefficient depends on how the relaxation time changes with energy, and not on its length. The second set of values has scattering in proportion to the density of states, which in doped crystals missed measurements by more, nearly always falling short, and sometimes had the wrong sign.", "Doping only moves the Fermi level in the static crystal's bands, which is crude at 10²¹ per cm³. Phonon drag and polarons are left out, and whether the crystal can be so doped or so heated isn't calculated.", "The remaining notes are on the crystal's structure and ground state.", "r²SCAN puts Cu's and Ag's filled d levels too high, so such a compound's gap is typically 0.6 to 1.1 eV too narrow, and can close."], "caution": "Some of these results are doubtful; see the notes after them.", "values": {"net_doping_per_cm3": [1e+18, 1e+19, 1e+20, 1e+21], "seebeck_coefficient_microvolt_per_K": {"300 K": [594, 395, 197, 60], "600 K": [668, 474, 278, 118], "900 K": [50, 512, 336, 158]}, "seebeck_coefficient_with_scattering_by_density_of_states_microvolt_per_K": {"300 K": [581, 383, 184, -5], "600 K": [530, 430, 232, 38], "900 K": [-474, 105, 267, 82]}, "seebeck_coefficient_by_axis_microvolt_per_K": {"a": {"300 K": [593, 394, 197, 52], "600 K": [663, 467, 271, 106], "900 K": [102, 504, 324, 144]}, "c": {"300 K": [824, 630, 448, 230], "600 K": [888, 727, 521, 259], "900 K": [-260, 623, 494, 270]}}, "conductivity_over_relaxation_time_1e18_per_ohm_m_s": {"300 K": [0.025, 0.25, 2.5, 20], "600 K": [0.022, 0.22, 2.2, 18], "900 K": [0.045, 0.18, 1.8, 15]}, "conductivity_over_relaxation_time_by_axis_1e18_per_ohm_m_s": {"a": {"300 K": [0.037, 0.37, 3.7, 29], "600 K": [0.032, 0.32, 3.2, 25], "900 K": [0.058, 0.26, 2.5, 20]}, "c": {"300 K": [0.00017, 0.0017, 0.021, 2.6], "600 K": [0.0016, 0.016, 0.18, 4.2], "900 K": [0.019, 0.036, 0.36, 5.0]}}, "undoped_seebeck_coefficient_microvolt_per_K": {"600 K": -457, "900 K": -322}, "undoped_seebeck_coefficient_with_scattering_by_density_of_states_microvolt_per_K": {"600 K": -652, "900 K": -428}, "undoped_seebeck_coefficient_by_axis_microvolt_per_K": {"a": {"600 K": -402, "900 K": -295}, "c": {"600 K": -682, "900 K": -430}}, "undoped_conductivity_over_relaxation_time_1e18_per_ohm_m_s": {"600 K": 0.0028, "900 K": 0.065}, "undoped_conductivity_over_relaxation_time_by_axis_1e18_per_ohm_m_s": {"a": {"600 K": 0.0034, "900 K": 0.078}, "c": {"600 K": 0.0016, "900 K": 0.038}}, "undoped_carriers_of_each_sign_per_cm3": {"600 K": 1.9e+16, "900 K": 5e+17}, "fermi_level_below_the_valence_band_top_eV": {"300 K": [-0.13, -0.07, 0.0, 0.15], "600 K": [-0.3, -0.18, -0.05, 0.12], "900 K": [-0.48, -0.32, -0.13, 0.08]}, "conductivity_mass_in_electron_masses": {"300 K": [1.1, 1.1, 1.1, 1.4], "600 K": [1.3, 1.3, 1.3, 1.6], "900 K": [1.6, 1.6, 1.6, 1.9]}, "seebeck_mass_in_electron_masses": {"300 K": [2.2, 2.2, 2.0, 2.0], "600 K": [2.0, 2.0, 2.0, 2.2], "900 K": [2.1, 2.1, 2.1, 2.2]}, "highest_power_factor_over_relaxation_time_1e10_W_per_m_K2_s": {"300 K": 9.8, "600 K": 25, "900 K": 38}, "doping_at_that_power_factor_per_cm3": {"300 K": 1e+20, "600 K": 1e+21, "900 K": 1e+21}, "seebeck_coefficient_at_that_power_factor_microvolt_per_K": {"300 K": 168, "600 K": 118, "900 K": 158}, "gap_of_these_bands_eV": 0.81}, "structure": {"cell": {"a": 5.567, "c": 11.573}, "sites": [["Ag", "4d", 0, 0.5, 0.25], ["Hg", "2a", 0, 0, 0], ["Si", "2b", 0, 0, 0.5], ["S", "8i", 0.2155, 0.2155, 0.3873]], "relaxed_in": "r²SCAN", "starting_structure": "a calculated one, made by putting other elements into a structure from the Materials Project or the Crystallography Open Database and relaxing it with the learned potential PET-OMat"}, "ground_state": {"method": "r²SCAN", "program": "dft", "energy_above_hull_meV_per_atom": 10, "magnetic_order": "none"}, "notes_on_the_results": {"notes": ["The undoped crystal's own electrons and holes change the coefficient by 10 μV/K or more up to 10¹⁹ per cm³ at 900 K, and the second set's often at heavier doping and lower temperature too. Those values hang on the gap, and on giving electrons and holes the same relaxation time. r²SCAN usually makes a gap too narrow. HSE06 gives these bands a gap of 1.53 eV.", "The bands have a gap of 0.81 eV, against a gap of 0.81 eV without spin–orbit coupling.", "Within 0.3 eV of their top, the valence bands have maxima at the zone-boundary point k = (0.5, 0.5, 0.5) (one valley), at Γ (one valley, 0.14 eV lower), at a point near k = (0.57, 0, 0.01) (4 valleys, with one spin, 0.15 eV lower), at Γ (one valley, 0.20 eV lower) and further off at other points. Here k is in the reciprocal axes of the conventional cell. Valleys with a barrier of under 15 meV between them count as one. Where the coupling parts the spins, a valley that is named for a point may lie beside it.", "The undoped values hang on the gap, and the coefficient above all on the assumption that electrons and holes have the same relaxation time. At 600 K they hold only for a perfect crystal, since a real one's defects can outnumber so few carriers. At 300 K the gap is too wide for the sums to give them.", "The values without an axis are for grains of all orientations side by side. It can conduct under 5% as well along c as it does at best, so the coefficient there is of little use, and a few carriers of the other sign can set it.", "The highest power factor is sought among the dopings of 10¹⁷ to 10²¹ per cm³ that give the coefficient the carriers' own sign, and leave the Fermi level within 0.5 eV of the gap. At 600 and 900 K it is still rising at one of those limits.", "The remaining notes are on the crystal's structure and ground state.", "The crystal lies 10 meV per atom above another structure of this formula, one built by analogy with a form of Cu₂HgSiS₄, in space group Pmn2_1."]}, "run_times": {"this_property": ["r²SCAN+SOC single point with band energies, 3 runs (8 atoms, 147 k-points): from 15 s (bands at 27 k-points) to 26 s (bands at 107 k-points) on 16 vCPUs (AMD EPYC), summing to 56 s.", "r²SCAN+SOC single point with band energies (8 atoms, 147 k-points, bands at 3 k-points): 21 s on 4 vCPUs (AMD EPYC).", "BoltzTraP2, band interpolation and Boltzmann transport (8 atoms, 10 bands, 156 irreducible k-points): 8 s on 4 vCPUs (AMD EPYC).", "BoltzTraP2, band interpolation and search for valleys (8 atoms, 10 bands, 156 irreducible k-points): 8 s on 4 vCPUs (AMD EPYC).", "Together these used 17 vCPU-minutes."]}}